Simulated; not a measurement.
{"conductor": "Ru (hcp)", "boundary": "Σ7 (0001) twist boundary", "disorientation_deg": 21.8, "guest": "S", "series": ["The resistance that guests add to the Σ7 (0001) twist boundary of Ru (hcp)", "The resistance that S adds to conductors' grain boundaries"], "method": "Landauer transmission at zero bias between two semi-infinite perfect crystals, from plane-wave PAW DFT in our DFT code, in r²SCAN, PBEsol and LAK (the meta-GGA of Lebeda, Aschebrock and Kümmel), all on one structure. The junction's potential comes from a slab of 161 atoms, with about 15 Å or more of each crystal, k-points that span 38 Å or more, a Gaussian smearing of 0.1 eV and no search for lower electronic states. Each crystal's potential comes from a bulk run of its own. The plane waves fade out smoothly around 450 eV in r²SCAN, 360 eV in PBEsol and 570 eV in LAK. The conductance per area, G, is averaged over the electrons' energies at 300 K, with the atoms at rest, and is summed over 655 inequivalent k-points in r²SCAN, which the program refined. With G₁ and G₂ the perfect crystals' ballistic conductances, the specific resistance is 1/G − (1/G₁ + 1/G₂)/2, a formula that takes the arriving electrons' directions to be randomised. 1 fΩ m² is 10⁻¹⁵ Ω m². Those sizes and methods are of the cell with 2.26 guests per nm². The clean boundary has the same cutoffs, in its own repeat.", "structure_found_by": "The clean boundary is flat, ordered and at 0 K. 5,149 trials on interatomic potentials, ranked by the learned potential PET-MAD, proposed its forms. r²SCAN relaxed the best in a periodic bicrystal, whose boundaries are about 13 Å apart, and this is the lowest that ended soundly, or the simplest that ties with it. It was then set between two perfect crystals at r²SCAN's lattice, which were held at the offset of that bicrystal's grains, and r²SCAN relaxed the 17 Å between them again, in a slab with about 7 Å or more of each. At 0.75 guests per nm², a learned potential proposed the guest's sites, r²SCAN relaxed 6 of them, and the lowest sound one was taken. Each denser cell starts from that site in a smaller repeat, with no new search, so it needn't be the lowest form at its coverage, and whether it would form wasn't calculated. Every cell was relaxed as a bicrystal with guests at one of its two boundaries, whose grains could part and slide, and then between perfect crystals as the clean one was. The guests are an ordered array, and not a random one. The dilute guest had no moment over 0.1 μB, so no cell has spin.", "tests": "On 15 ordered grain boundaries in 11 conductors, 25 Å of each crystal in the slab changed the resistance by at most 0.5%. Relaxing a region about 10 Å thicker around each of those boundaries changed its resistance by at most 2%. As a second code, SIESTA with TBtrans repeated 200 of our smaller ordered boundaries in PBEsol, on the same structures and by the same formula. Of those, 95 had a guest, and 183 were drawn at random. It gave no result on 2 more. Our DFT code's whole resistance differed from SIESTA's by a median 1.3%, and by at most 20%. In seven null tests, in which the guest was the host's own atom in a shaken supercell, the resistance came within 1.5% of the clean boundary's, and our margin for a real change is twice that. Without the refined run, what the guests add in the main method moved by a median 0.2% of the clean boundary's resistance, and by at most 3%, in 51 cells of 19 cases. A null test at copper's coherent twin was then 3.6% off, so without that run the margin is 7% at a boundary that reflects under a tenth.", "lab_check": "We found no usable measurement of what a known amount of an impurity adds to a boundary's resistance. On elemental metals' clean boundaries this method missed its lab check, as in earlier studies, since real polycrystals resisted up to several times as much.", "the_dilute_site": {"about": "In r²SCAN, PBEsol and RPBE, on r²SCAN's structures, scaled to each method's lattice, at a fixed length and at 0 K. A negative energy favours the boundary over the guest's lowest site in the bulk. In 20 tests, twice the area moved such an energy by about 0.04 eV on average (3 to 6% of the mean size), and by 0.2 eV at most. The lab check above isn't of these energies.", "sort": "in place of Ru", "distance_from_the_boundary's_plane_A": 1.28, "segregation_energy_eV": {"r²SCAN": -1.49, "PBEsol": -1.46, "RPBE": -1.36}}, "by_coverage": [{"guests_per_nm2": 0.75, "guests'_spacing_along_their_rows_and_between_those_A": [12.4, 10.8], "doubts": ["Some of these results are doubtful; see the notes after them."], "results": {"r²SCAN": {"specific_resistance_fOhm_m2": 0.631, "conductance_per_fOhm_m2": 0.8165, "perfect_crystal's_ballistic_conductance_per_fOhm_m2": 1.69, "percent_of_channels_reflected": 51.6, "percent_that_must_reflect_for_want_of_a_channel_at_the_same_wavevector_of_this_cell": 2.0, "program's_estimate_of_the_k_sum's_error_in_the_conductance_percent": 0.7}, "PBEsol": {"specific_resistance_fOhm_m2": 0.631, "conductance_per_fOhm_m2": 0.8147, "perfect_crystal's_ballistic_conductance_per_fOhm_m2": 1.68, "percent_of_channels_reflected": 51.4, "percent_that_must_reflect_for_want_of_a_channel_at_the_same_wavevector_of_this_cell": 2.0, "program's_estimate_of_the_k_sum's_error_in_the_conductance_percent": 0.7}, "LAK": {"specific_resistance_fOhm_m2": 0.637, "conductance_per_fOhm_m2": 0.8145, "perfect_crystal's_ballistic_conductance_per_fOhm_m2": 1.69, "percent_of_channels_reflected": 51.9, "percent_that_must_reflect_for_want_of_a_channel_at_the_same_wavevector_of_this_cell": 2.0, "program's_estimate_of_the_k_sum's_error_in_the_conductance_percent": 0.7}}, "clean_boundary's_specific_resistance_fOhm_m2": {"r²SCAN": 0.627, "PBEsol": 0.625, "LAK": 0.633}, "added_resistance_fOhm_m2": {"r²SCAN": 0.004, "PBEsol": 0.006, "LAK": 0.004}, "added_as_percent_of_the_clean": {"r²SCAN": 1, "PBEsol": 1, "LAK": 1}, "agreement": "The change is within our margin of 3% in every method.", "in_r²SCAN": {"guest's_neighbours_within_1.25_times_its_shortest_bonds_A": {"Ru": [2.29, 2.33, 2.33, 2.37, 2.4, 2.81]}, "widening_over_the_clean_boundary_A": -0.01, "grains'_slide_from_the_start_A": 0.12, "largest_change_in_a_distance_under_3.5_A_from_the_start_A": 0.07, "guest's_Bader_charge_e": -0.57}, "notes_on_the_results": {"doubts": ["In r²SCAN and PBEsol and LAK this cell or the clean one lacks the second, refined self-consistent run, so their difference is less sure."]}}, {"guests_per_nm2": 2.26, "guests'_spacing_along_their_rows_and_between_those_A": [7.2, 6.2], "doubts": ["Some of these results are doubtful; see the notes after them."], "results": {"r²SCAN": {"specific_resistance_fOhm_m2": 0.651, "conductance_per_fOhm_m2": 0.804, "perfect_crystal's_ballistic_conductance_per_fOhm_m2": 1.69, "percent_of_channels_reflected": 52.3, "percent_that_must_reflect_for_want_of_a_channel_at_the_same_wavevector_of_this_cell": 4.0, "program's_estimate_of_the_k_sum's_error_in_the_conductance_percent": 0.5}, "PBEsol": {"specific_resistance_fOhm_m2": 0.648, "conductance_per_fOhm_m2": 0.8033, "perfect_crystal's_ballistic_conductance_per_fOhm_m2": 1.68, "percent_of_channels_reflected": 52.1, "percent_that_must_reflect_for_want_of_a_channel_at_the_same_wavevector_of_this_cell": 4.0, "program's_estimate_of_the_k_sum's_error_in_the_conductance_percent": 0.6}, "LAK": {"specific_resistance_fOhm_m2": 0.66, "conductance_per_fOhm_m2": 0.7999, "perfect_crystal's_ballistic_conductance_per_fOhm_m2": 1.69, "percent_of_channels_reflected": 52.8, "percent_that_must_reflect_for_want_of_a_channel_at_the_same_wavevector_of_this_cell": 4.0, "program's_estimate_of_the_k_sum's_error_in_the_conductance_percent": 0.5}}, "clean_boundary's_specific_resistance_fOhm_m2": {"r²SCAN": 0.627, "PBEsol": 0.625, "LAK": 0.633}, "added_resistance_fOhm_m2": {"r²SCAN": 0.024, "PBEsol": 0.023, "LAK": 0.027}, "added_as_percent_of_the_clean": {"r²SCAN": 4, "PBEsol": 4, "LAK": 4}, "agreement": "All 3 methods with a value have it raise the resistance, by 4%.", "in_r²SCAN": {"guest's_neighbours_within_1.25_times_its_shortest_bonds_A": {"Ru": [2.29, 2.34, 2.35, 2.36, 2.39, 2.77, 2.88]}, "widening_over_the_clean_boundary_A": -0.02, "grains'_slide_from_the_start_A": 0.24, "largest_change_in_a_distance_under_3.5_A_from_the_start_A": 1.16, "guest's_Bader_charge_e": -0.57}, "notes_on_the_results": {"doubts": ["From its start at the searched site the grains slid by 0.2 Å, and neighbours' distances changed by up to 1.2 Å. So the boundary has changed its form, and the added resistance includes that.", "In r²SCAN and PBEsol and LAK this cell or the clean one lacks the second, refined self-consistent run, so their difference is less sure."]}}], "the_boundary": {"about": "In r²SCAN, for the clean boundary in the periodic bicrystal. A bond joins atoms within 3.24 Å. An atom is disturbed if its neighbours lie, as a root mean square, over a tenth of the shortest bond from their places in either grain.", "lattice_constants_A": [2.704, 2.704, 4.262], "energy_J_m2": 1.159, "excess_volume_A3_per_A2": 0.14, "repeat's_area_A2": 44.3, "the_boundary's_plane_is": "no mirror or glide plane", "disturbed_atoms_per_nm2": 31.6, "net_bonds_missing_per_nm2": 6.8, "shortest_distances_A": {"bicrystal": {"Ru–Ru": 2.48}, "bulk": {"Ru–Ru": 2.64}}}, "structure_at_2.26_guests_per_nm2": {"guest's_place_among_the_atoms_between_counted_from_0": 21, "repeat_in_the_plane_A": [[6.1959, -3.5772, 0.0], [6.1959, 3.5772, 0.0]], "lower_crystal": {"fills_the_heights_below_A": 4.334, "vectors_A": [[2.6554, -0.511, 0.0], [-0.8851, 2.5551, 0.0], [0.0, 0.0, 4.2623]], "atoms_A": [["Ru", -3.802, 5.075, 5.399], ["Ru", -2.622, 4.052, 7.53]]}, "atoms_between_A": [["Ru", 8.592, -2.078, 5.413], ["Ru", 7.705, 0.476, 5.405], ["Ru", 6.82, 3.032, 5.408], ["Ru", 5.937, -1.57, 5.414], ["Ru", 5.052, 0.987, 5.403], ["Ru", 10.362, -0.035, 5.409], ["Ru", 3.28, -1.057, 5.4], ["Ru", 6.229, -0.043, 7.537], ["Ru", 8.889, -0.539, 7.544], ["Ru", 4.466, -2.078, 7.541], ["Ru", 7.995, 2.002, 7.54], ["Ru", 7.114, -2.591, 7.541], ["Ru", 3.57, 0.472, 7.548], ["Ru", 5.342, 2.523, 7.554], ["Ru", 7.685, 0.471, 9.631], ["Ru", 6.83, 3.019, 9.65], ["Ru", 8.587, -2.065, 9.648], ["Ru", 3.263, -1.062, 9.656], ["Ru", 5.051, 0.971, 9.668], ["Ru", 5.943, -1.576, 9.678], ["Ru", 10.36, -0.014, 9.695], ["S", 4.842, 2.303, 11.607], ["Ru", 7.145, -2.603, 11.758], ["Ru", 7.983, 1.978, 11.773], ["Ru", 4.428, -1.93, 11.784], ["Ru", 8.82, -0.519, 11.802], ["Ru", 6.224, -0.094, 11.814], ["Ru", 3.479, 0.408, 11.829], ["Ru", 5.805, 2.482, 13.677], ["Ru", 7.535, 0.4, 14.019], ["Ru", 4.816, -0.108, 14.059], ["Ru", 2.182, -0.532, 14.069], ["Ru", 10.068, 0.896, 14.087], ["Ru", 6.563, -2.049, 14.1], ["Ru", 9.249, -1.61, 14.134], ["Ru", 0.67, -0.078, 16.121], ["Ru", 5.994, 0.973, 16.129], ["Ru", 8.637, 1.476, 16.157], ["Ru", 10.453, -0.597, 16.152], ["Ru", 7.764, -1.084, 16.157], ["Ru", 5.092, -1.606, 16.166], ["Ru", 3.355, 0.435, 16.207], ["Ru", 7.46, 0.446, 18.264], ["Ru", 2.149, -0.575, 18.283], ["Ru", 5.708, 2.488, 18.276], ["Ru", 9.246, -1.595, 18.282], ["Ru", 4.826, -0.063, 18.287], ["Ru", 6.581, -2.118, 18.285], ["Ru", 10.122, 0.945, 18.283], ["Ru", 8.647, 1.464, 20.408], ["Ru", 0.683, -0.068, 20.415], ["Ru", 5.11, -1.599, 20.405], ["Ru", 3.337, 0.443, 20.412], ["Ru", 7.764, -1.087, 20.415], ["Ru", 5.996, 0.956, 20.424], ["Ru", 10.422, -0.578, 20.417]], "upper_crystal": {"fills_the_heights_above_A": 21.482, "vectors_A": [[2.6554, 0.511, 0.0], [-1.7702, 2.0441, 0.0], [0.0, 0.0, 4.2623]], "atoms_A": [["Ru", 2.454, 5.044, 20.416], ["Ru", 3.929, 4.533, 22.547]]}}, "run_times": ["r²SCAN relaxation between two leads, in our DFT code (105 atoms): 12 s on one H200.", "r²SCAN relaxation of a bicrystal and its third vector, in our DFT code, 4 runs (84 to 252 atoms): 40 to 394 s each on 32 vCPUs (AMD EPYC, AMD EPYC 9755).", "r²SCAN relaxation between two leads, in our DFT code, 2 runs (105 to 315 atoms): 160 to 3,018 s each on 32 vCPUs (AMD EPYC, Intel Xeon).", "r²SCAN transmission in our DFT code, 2 runs (161 to 483 atoms): 102 to 1,055 s each on one H100.", "PBEsol transmission in our DFT code (483 atoms): 919 s on one H100.", "LAK transmission in our DFT code, 2 runs (161 to 483 atoms): 118 to 2,966 s each on one H100.", "PBEsol transmission in our DFT code, 2 runs (161 atoms): 869 to 4,629 s each on 32 vCPUs (AMD EPYC, Intel Xeon).", "r²SCAN transmission in our DFT code (161 atoms): 8,619 s on 32 vCPUs (Intel Xeon).", "LAK transmission in our DFT code (161 atoms): 3,637 s on 32 vCPUs (AMD EPYC)."]}